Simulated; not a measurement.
{"formula": "C10H16Cl4N6Pd", "space_group": "P-1", "property": "Bader charges", "method": {"name": "r²SCAN+rVV10, with Bader's analysis of the density", "program": "our DFT code", "known_error": "In our tests on over 100 crystals, our DFT code's and VASP's mean charges of an element differed by 0.01 e in the median, and by about 0.3 e at most, in perchlorates, where our DFT code's match a calculation with all the electrons."}, "notes": ["Sites are numbered by element in the order of the structure's list, and are given only where an element's atoms differ by 0.05 e or more.", "A Bader charge is not an oxidation state: in a salt it's usually smaller, and in an alloy it also counts how the atoms share the space.", "Our own script averages the atoms' charges, and gives any maximum of the density on a bond between two like atoms of a non-metal or metalloid to those atoms."], "caution": "The crystal's structure or ground state is in some doubt; see the notes after the results.", "values": {"mean_charges_e": {"Pd": 0.65, "C": 0.42, "N": -1.31, "H": 0.33, "Cl": -0.57}, "charges_of_unlike_sites_e": {"C1": -0.03, "C2": 0.02, "C3": 1.04, "C4": 0.02, "C5": 1.07, "N1": -1.29, "N2": -1.34, "N3": -1.3, "H1": 0.47, "H2": 0.1, "H3": 0.08, "H4": 0.47, "H5": 0.48, "H6": 0.48, "H7": 0.47, "H8": 0.08}, "mean_basin_volumes_Å3": {"Pd": 21.2, "C": 9.3, "N": 15.0, "H": 4.2, "Cl": 29.8}}, "structure": {"cell": {"a": 6.794, "b": 7.839, "c": 7.812, "alpha": 101.6, "beta": 104.5, "gamma": 92.65}, "sites": [["Pd", "1a", 0, 0, 0], ["C", "2i", 0.2472, 0.2912, 0.4994], ["C", "2i", 0.2551, 0.4384, 0.6338], ["C", "2i", 0.3923, 0.7197, 0.3986], ["C", "2i", 0.4208, 0.2113, 0.4791], ["C", "2i", 0.4447, 0.5088, 0.7521], ["N", "2i", 0.2123, 0.7811, 0.4042], ["N", "2i", 0.3885, 0.5756, 0.2664], ["N", "2i", 0.474, 0.6531, 0.8835], ["H", "2i", 0.0937, 0.7565, 0.2912], ["H", "2i", 0.101, 0.2363, 0.4058], ["H", "2i", 0.1209, 0.5023, 0.6489], ["H", "2i", 0.2114, 0.8872, 0.5018], ["H", "2i", 0.2503, 0.5202, 0.1821], ["H", "2i", 0.3569, 0.7273, 0.8882], ["H", "2i", 0.3842, 0.2895, 0.0468], ["H", "2i", 0.4149, 0.0988, 0.3713], ["Cl", "2i", 0.0093, 0.7006, 0.9582], ["Cl", "2i", 0.2153, 0.0157, 0.8149]], "relaxed_in": "r²SCAN+rVV10", "starting_structure": "a measured one from the Crystallography Open Database"}, "ground_state": {"method": "r²SCAN+rVV10", "program": "our DFT code", "energy_above_hull_meV_per_atom": 160, "magnetic_order": "none"}, "notes_on_the_results": {"notes": ["The remaining notes are on the crystal's structure and ground state.", "In our tests on crystals of molecules, so narrow a gap in r²SCAN+rVV10 was typically 25 to 40% narrower than HSE06's."]}, "run_times": {"this_property": ["Our DFT code, r²SCAN+rVV10 single point with Bader charges (37 atoms, 112 k-points): 24 s on 16 vCPUs (AMD EPYC)."]}}